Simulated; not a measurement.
{"formula": "Ce2NpN4", "space_group": "Pbam", "property": "magnetic ground state among collinear orders", "method": {"name": "r²SCAN", "program": "dft", "known_error": "On compounds of Ce, Yb and the actinides in our tests, it told rightly whether a magnet has a net moment or is an antiferromagnet in 29 of 41, and gave moments to 30 of 43 that have no magnetic order."}, "notes": ["The moments are spins alone, and a site's is that within a sphere whose radius is about 0.4 of its atom's shortest bond.", "A label such as N1 counts that element's sites, in the structure's order.", "The values with spin–orbit coupling rest on a further run, with no atom moved and the spins started along c. All the others leave it out. A small change in Ce's spin doesn't show that the coupling matters little.", "The polarisation is averaged over about 0.1 eV.", "r²SCAN leaves the 4f electron of trivalent Ce at the Fermi level, which can make an insulator a metal. A partly filled 4f shell has several states in r²SCAN, and a calculation can end in one that is up to 0.1 eV per atom above the lowest.", "A partly filled 5f shell has several states in r²SCAN, and a calculation can end in one that is up to 0.1 eV per atom above the lowest, with another gap and another ranking of the magnetic orders. In our tests, r²SCAN's volumes for metals with moments on uranium, plutonium or americium ran from 6% too small to 15% too large.", "The moments on neptunium are the spins alone, without the orbital moment, which opposes the spin and is usually as large or larger. The real moments on neptunium, and their order, may be quite different, and in many such metals they vanish.", "r²SCAN can give a metal moments that are too large, or that the real one lacks, and can choose the wrong order.", "The moment on Ce is the spin alone, without the orbital moment, which opposes the spin and is usually larger."], "caution": "Some of these results are doubtful; see the notes after them.", "structure": {"cell": {"a": 5.93, "b": 10.122, "c": 3.569}, "sites": [["Ce", "4g", 0.0595, 0.3258, 0], ["Np", "2b", 0, 0, 0.5], ["N", "4g", 0.2386, 0.0408, 0], ["N", "4h", 0.1445, 0.8128, 0.5]], "relaxed_in": "r²SCAN", "starting_structure": "a calculated one from the Alexandria database"}, "values": {"magnetic_order": "ferromagnetic", "kind_of_order_is_decided_in_this_method": true, "net_moment_μB_per_formula_unit": 3.0, "magnetisation_T": 0.33, "site_moments_μB": {"Ce": 0.63, "Np": 1.55, "N1": -0.11, "N2": -0.1}, "spin_polarisation_at_fermi_level_percent": 100, "whole_band_gap_of_the_insulating_spin_eV": 1.61, "with_spin_orbit": {"sizes_of_spin_moments_μB": {"Ce": 0.62, "Np": 1.4}, "net_spin_moment_μB_per_formula_unit": 2.85}, "without_it_on_the_same_k_points": {"sizes_of_spin_moments_μB": {"Ce": 0.63, "Np": 1.55}, "net_spin_moment_μB_per_formula_unit": 3.0}, "list_of_orders": [{"order": "parallel spins", "energy_meV_per_magnetic_atom": 0}, {"order": "spins opposed in none of the Np–Np pairs at 3.57 Å, half at 5.87 Å and all of the Ce–Np pairs at 3.62 Å", "energy_meV_per_magnetic_atom": 17.0}, {"order": "spins opposed in none of the Np–Np pairs at 3.57 Å, half at 5.87 Å and none of the Ce–Np pairs at 3.62 Å", "energy_meV_per_magnetic_atom": 19.7}, {"order": "spins opposed in all of the Np–Np pairs at 3.57 Å, none at 5.87 Å and half of the Ce–Np pairs at 3.62 Å", "energy_meV_per_magnetic_atom": 52}]}, "ground_state": {"method": "r²SCAN", "program": "dft", "energy_above_hull_meV_per_atom": 0}, "notes_on_the_results": {"notes": ["By their coarse meshes of k-points, the list's energies can be several meV off.", "This is the lowest state found from 19 collinear starts. The list's distances and energies, per Ce or Np atom, are from rougher runs with fewer k-points, on the structure relaxed from parallel spins. The list leaves out further states, from +25 up.", "It is a half-metal, with its gap in the minority spin. DFT can miss strong correlation in the 5f bands of neptunium, so the real states at the Fermi level may be quite different."]}}